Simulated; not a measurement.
{"formula": "RbCdRhCl6", "space_group": "P312", "property": "effective masses", "method": {"name": "r²SCAN+rVV10 without spin–orbit coupling or phonons, as the bare bands' conductivity masses, averaged over each edge's carriers at 300 K", "program": "The DFT code and BoltzTraP2 26.3.1"}, "notes": ["A carrier's mass is the harmonic mean over directions.", "The distance to the next band is the least at one k-point, among the states within 0.1 eV of the edge.", "Coordinates of k are in the reciprocal axes of the conventional cell.", "The remaining notes are on the crystal's structure and ground state.", "In our tests on compounds of Rh, Ir, Pd, Pt or Au with oxygen or a halogen, the gap in r²SCAN+rVV10 was typically 30 to 50% narrower than HSE06's, which may itself be too wide."], "caution": "Some of these results are doubtful; see the notes after them.", "values": {"electron_mass_mₑ": 8.0, "electron_masses_by_direction_mₑ": {"in the ab plane": 9.5, "along c": 6.2}, "electron_density_of_states_mass_mₑ": 13, "effective_density_of_conduction_states_at_300_K_per_cm3": 1.1e+21, "conduction_bottom_at": "near k = (0.65, −0.31, 0.21)", "distance_to_the_next_conduction_band_eV": 0.01, "hole_mass_mₑ": 7.9, "hole_masses_by_direction_mₑ": {"in the ab plane": 6.4, "along c": 14}, "hole_density_of_states_mass_mₑ": 13, "effective_density_of_valence_states_at_300_K_per_cm3": 1.2e+21, "valence_top_at": "M", "distance_to_the_next_valence_band_eV": 0.0}, "structure": {"cell": {"a": 6.466, "c": 7.169}, "sites": [["Rb", "1a", 0, 0, 0], ["Cd", "1d", "1/3", "2/3", 0.5], ["Rh", "1f", "2/3", "1/3", 0.5], ["Cl", "6l", 0.3787, 0.0325, 0.6916]], "relaxed_in": "r²SCAN+rVV10", "starting_structure": "a calculated one from the Alexandria database"}, "ground_state": {"method": "r²SCAN+rVV10", "program": "dft", "energy_above_hull_meV_per_atom": 37, "magnetic_order": "none"}, "notes_on_the_results": {"on_the_method": {"known_error": "We have no test on bands as narrow as its electrons' and holes', whose masses depend strongly on the functional, and whose real carriers often hop as small polarons."}}, "run_times": {"this_property": ["r²SCAN+rVV10 single point with band energies, 2 runs (9 atoms, 4×4×4 k-mesh): 11 s (bands at 1 k-point) and 25 s (bands at 40 k-points) on 4 vCPUs (Intel Xeon).", "r²SCAN+rVV10 single point with band energies, 4 runs (9 atoms, 4×4×4 k-mesh): from 9 s (bands at 214 k-points) to 22 s (bands at 320 k-points) on 16 vCPUs, summing to 65 s.", "BoltzTraP2, band interpolation and Boltzmann transport (9 atoms, 5 bands, 456 irreducible k-points): 5 s on 4 vCPUs (Intel Xeon).", "Together these used 20 vCPU-minutes."]}}